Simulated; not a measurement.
{"formula": "RhAs2", "space_group": "P2_1/c", "property": "Seebeck coefficient against doping and temperature", "of": {"carriers": "electrons"}, "method": {"name": "Boltzmann equation at a constant relaxation time, on r²SCAN's bands with spin–orbit coupling", "program": "Our DFT code and BoltzTraP2 26.3.1", "known_error": "In our tests on 18 doped crystals with gaps under 1 eV in r²SCAN, it missed 76 measured coefficients by 24 μV/K in the median, and nine in ten by under 100."}, "notes": ["BoltzTraP2 interpolated the bands from 684 k-points that symmetry leaves distinct, and misses further points near the edges by about 3 meV.", "The undoped values hang on the gap, and the coefficient above all on the assumption that electrons and holes have the same relaxation time. At 300 K they hold only for a perfect crystal, since a real one's defects can outnumber so few carriers.", "Each mass is that of one parabolic band with as many electrons and the same conductivity or Seebeck coefficient. Those are of the electrons alone, and count the undoped crystal's own among them.", "The values without an axis are for grains of all orientations side by side. In so low a symmetry the axes are the conductivity's principal ones, which are found anew at each doping and temperature.", "While one sign of carrier conducts, the coefficient depends on how the relaxation time changes with energy, and not on its length. The second set of values has scattering in proportion to the density of states, which in doped crystals missed measurements by more, nearly always falling short, and sometimes had the wrong sign.", "Doping only moves the Fermi level in the static crystal's bands, which is crude at 10²¹ per cm³. Phonon drag and polarons are left out, and whether the crystal can be so doped or so heated isn't calculated."], "caution": "Some of these results are doubtful; see the notes after them.", "structure": {"cell": {"a": 6.092, "b": 6.106, "c": 6.178, "beta": 114.17}, "sites": [["Rh", "4e", 0.2278, 0.0009, 0.2114], ["As", "4e", 0.1614, 0.1291, 0.8182], ["As", "4e", 0.3434, 0.6274, 0.1311]], "relaxed_in": "r²SCAN", "starting_structure": "a calculated one from the Materials Project"}, "values": {"net_doping_per_cm3": [1e+18, 1e+19, 1e+20, 1e+21], "seebeck_coefficient_microvolt_per_K": {"300 K": [-486, -303, -186, -107], "600 K": [-58, -442, -319, -162], "900 K": [62, -28, -326, -194]}, "seebeck_coefficient_with_scattering_by_density_of_states_microvolt_per_K": {"300 K": [-364, -177, -28, -20], "600 K": [-2, -272, -142, -57], "900 K": [113, 58, -174, -103]}, "seebeck_coefficient_by_axis_microvolt_per_K": {"best conducting": {"300 K": [-469, -286, -171, -106], "600 K": [72, -431, -305, -171], "900 K": [117, 34, -314, -206]}, "second": {"300 K": [-478, -293, -164, -125], "600 K": [-139, -437, -294, -166], "900 K": [13, -81, -345, -189]}, "third": {"300 K": [-562, -381, -257, -88], "600 K": [-172, -463, -366, -148], "900 K": [33, -60, -320, -186]}}, "conductivity_over_relaxation_time_1e18_per_ohm_m_s": {"300 K": [0.06, 0.59, 5.2, 36], "600 K": [0.19, 0.45, 3.9, 33], "900 K": [1.7, 1.6, 3.6, 30]}, "conductivity_over_relaxation_time_by_axis_1e18_per_ohm_m_s": {"best conducting": {"300 K": [0.082, 0.79, 6.3, 39], "600 K": [0.25, 0.51, 4.4, 36], "900 K": [2.1, 2.0, 3.9, 33]}, "second": {"300 K": [0.073, 0.72, 6.0, 36], "600 K": [0.17, 0.45, 3.9, 34], "900 K": [1.5, 1.5, 3.7, 31]}, "third": {"300 K": [0.026, 0.27, 3.2, 33], "600 K": [0.16, 0.38, 3.4, 29], "900 K": [1.3, 1.4, 3.3, 26]}}, "undoped_seebeck_coefficient_microvolt_per_K": {"300 K": -12, "600 K": 72, "900 K": 72}, "undoped_seebeck_coefficient_with_scattering_by_density_of_states_microvolt_per_K": {"300 K": -106, "600 K": 89, "900 K": 118}, "undoped_seebeck_coefficient_by_axis_microvolt_per_K": {"best conducting": {"300 K": 271, "600 K": 198, "900 K": 125}, "second": {"300 K": -416, "600 K": -20, "900 K": 23}, "third": {"300 K": -82, "600 K": -45, "900 K": 43}}, "undoped_conductivity_over_relaxation_time_1e18_per_ohm_m_s": {"300 K": 0.00098, "600 K": 0.2, "900 K": 1.7}, "undoped_conductivity_over_relaxation_time_by_axis_1e18_per_ohm_m_s": {"best conducting": {"300 K": 0.0013, "600 K": 0.26, "900 K": 2.1}, "second": {"300 K": 0.00082, "600 K": 0.17, "900 K": 1.5}, "third": {"300 K": 0.00077, "600 K": 0.15, "900 K": 1.3}}, "undoped_carriers_of_each_sign_per_cm3": {"300 K": 8100000000000000.0, "600 K": 2e+18, "900 K": 1.9e+19}, "fermi_level_above_the_conduction_band_bottom_eV": {"300 K": [-0.07, 0.0, 0.08, 0.18], "600 K": [-0.19, -0.12, 0.01, 0.15], "900 K": [-0.22, -0.2, -0.08, 0.11]}, "conductivity_mass_in_electron_masses": {"300 K": [0.47, 0.48, 0.55, 0.78], "600 K": [0.69, 0.69, 0.72, 0.85], "900 K": [0.84, 0.84, 0.85, 0.93]}, "seebeck_mass_in_electron_masses": {"300 K": [0.95, 1.0, 1.8, 3.9], "600 K": [2.5, 2.5, 2.8, 3.4], "900 K": [2.9, 2.9, 3.0, 3.1]}, "highest_power_factor_over_relaxation_time_1e10_W_per_m_K2_s": {"300 K": 41, "600 K": 87, "900 K": 110}, "doping_at_that_power_factor_per_cm3": {"300 K": 1e+21, "600 K": 1e+21, "900 K": 1e+21}, "seebeck_coefficient_at_that_power_factor_microvolt_per_K": {"300 K": -107, "600 K": -162, "900 K": -194}, "gap_of_these_bands_eV": 0.39}, "ground_state": {"method": "r²SCAN", "program": "our DFT code", "energy_above_hull_meV_per_atom": 0, "magnetic_order": "none"}, "notes_on_the_results": {"notes": ["The undoped crystal's own electrons and holes change the coefficient by 10 μV/K or more up to 10¹⁹ per cm³ at 600 K and up to 10²⁰ at 900 K, and the second set's often at heavier doping and lower temperature too. Those values, of which some even have their sign reversed, hang on the gap, and on giving electrons and holes the same relaxation time. r²SCAN usually makes a gap too narrow. HSE06 gives these bands a gap of 0.68 eV.", "The bands have a gap of 0.39 eV, against a gap of 0.43 eV without spin–orbit coupling.", "Within 0.3 eV of their bottom, the conduction bands have minima at the zone-boundary point k = (0.5, 0.5, −0.5) (one valley), at the zone-boundary point k = (0.5, 0.5, −0.5) (one valley, 0.10 eV higher), at a point near k = (0.21, 0.42, 0.22) (2 valleys, 0.11 eV higher) and at the zone-boundary point k = (0.5, 0, 0) (one valley, 0.16 eV higher). Here k is in the reciprocal axes of the conventional cell. Valleys with a barrier of under 15 meV between them count as one.", "The highest power factor is sought among the dopings of 10¹⁷ to 10²¹ per cm³ that give the coefficient the carriers' own sign, and leave the Fermi level within 0.5 eV of the gap. At 300, 600 and 900 K it is still rising at one of those limits.", "The remaining notes are on the crystal's structure and ground state.", "An estimate puts this formula's other structure higher. It rests on a stored DFT result in ABINIT's r²SCAN, shifted by a fit to the scale of our DFT code's r²SCAN. Only the shift depends on a structure that a learned potential relaxed.", "In r²SCAN, a gap as narrow as this crystal's is often half the real one, or less."]}, "run_times": {"this_property": ["Our DFT code, r²SCAN+SOC single point with band energies, 6 runs (12 atoms, 96 k-points): from 30 s (bands at 60 k-points) to 56 s (bands at 145 k-points) on 16 vCPUs (AMD EPYC), summing to 4.2 min.", "BoltzTraP2, band interpolation and Boltzmann transport (12 atoms, 9 bands, 684 irreducible k-points): 23 s on 4 vCPUs (AMD EPYC).", "BoltzTraP2, band interpolation and search for valleys (12 atoms, 9 bands, 684 irreducible k-points): 19 s on 4 vCPUs (AMD EPYC).", "Together these used 71 vCPU-minutes."]}}